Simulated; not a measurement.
{"formula": "TmCuIn", "space_group": "P-62m", "property": "orbital make-up of the electronic states", "method": {"name": "r²SCAN, with Löwdin's projections of the states", "program": "our DFT code", "known_error": "In our tests on 61 crystals, our DFT code and VASP agreed within 0.05 eV on a centre and 1 point on a share nine times in ten, but another choice of orbitals often changes a share by 10 to 60% of itself, and typically moves a centre by 0.1 eV, or by 0.3 for an early metal's d and 0.7 for a metal's p."}, "notes": ["Our DFT code projects the states on free atoms' orbitals, made orthogonal by Löwdin's method, and our own script averages over energy, so counts and shares are approximate.", "A shell's centre is the mean energy of the middle 80% of its filled states, over all its element's atoms, and its marks are the means around their 10% and 90% points. Its count includes its share of the bonds, so a formally empty shell has one too.", "Energies are from the Fermi level, and states are counted down to −12 eV, or −17 for Tm 5d, In 5s and In 5p. A shell may have gaps between its marks, so its centre is a mean and needn't be a level. Weight in a distant band can pull a mark far out, and the centre too.", "Densities of states are of both spins, and are converged to about 5%, except beside narrow peaks and in dips. Those at the Fermi level are averaged over about 0.1 eV, so beside a steep edge they take in its tail.", "The rest of the states lies in shells that aren't named, such as most elements' outer s, or in no orbital, as between the atoms. Most metals' empty p shells aren't projected on, so their neighbours' counts and shares take in part of that weight.", "The d shell of Tm is wide enough to take in part of the neighbours' states, so its weight in the filled states and at the Fermi level can be too high.", "These states are calculated without spin–orbit coupling, which would split In 5p.", "The remaining notes are on the crystal's structure and ground state.", "Tm is calculated as trivalent, with its 4f electrons held in the core, so their moment and levels are left out. Its PAW file is pslibrary's, regenerated with an added f projector that was set by agreement with VASP."], "values": {"filled_shells": {"Tm 5d": {"electrons_per_atom": 2.2, "centre_eV": -2.24, "lower_mark_eV": -5.7, "upper_mark_eV": -0.3}, "Cu 3d": {"electrons_per_atom": 9.7, "centre_eV": -3.38, "lower_mark_eV": -3.9, "upper_mark_eV": -2.8}, "In 5s": {"electrons_per_atom": 1.1, "centre_eV": -6.04, "lower_mark_eV": -8.3, "upper_mark_eV": -2.2}, "In 5p": {"electrons_per_atom": 2.5, "centre_eV": -2.64, "lower_mark_eV": -6.1, "upper_mark_eV": -0.5}}, "states_at_the_fermi_level_per_eV_per_atom": 0.34, "mean_states_per_eV_per_atom_in_ranges_from_the_fermi_level": {"−1.5 to 0 eV": 0.53, "−0.3 to 0 eV": 0.44, "0 to 0.3 eV": 0.3, "0 to 1.5 eV": 0.46}, "shares_at_the_fermi_level_percent": {"Tm 5d": 51, "In 5p": 26, "Cu 3d": 6, "In 5s": 2, "the rest": 16}, "states_at_the_fermi_level_per_eV_per_atom_of_its_element": {"Tm 5d": 0.51, "Cu 3d": 0.059, "In 5s": 0.02, "In 5p": 0.26}}, "structure": {"cell": {"a": 7.403, "c": 3.808}, "sites": [["Tm", "3f", 0.409, 0, 0], ["Cu", "1a", 0, 0, 0], ["Cu", "2d", "1/3", "2/3", 0.5], ["In", "3g", 0.7423, 0, 0.5]], "relaxed_in": "r²SCAN", "starting_structure": "a calculated one from the Open Quantum Materials Database"}, "ground_state": {"method": "r²SCAN", "program": "our DFT code", "energy_above_hull_meV_per_atom": 0, "magnetic_order_without_4f_moments": "none"}, "notes_on_the_results": {"notes": ["Within 1.5 eV of the Fermi level the density of states, per eV and atom and averaged over about 0.1 eV, is highest (0.74) at +1.35 eV. Within 1.5 eV of the Fermi level it is lowest (0.29) at +0.25 eV."]}, "run_times": {"this_property": ["Our DFT code, r²SCAN single point with density of states (9 atoms, 324 k-points, 1,700-point k-mesh for the density of states): 1.8 min on 4 vCPUs (AMD EPYC)."]}}